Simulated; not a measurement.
{"formula": "In4AsP3", "space_group": "P-43m", "property": "a dopant's or impurity's charge states, levels and formation energy", "of": {"defect": "Br on P's site"}, "series": ["Guests on P's site in In4AsP3 (P-43m)", "Br on P's site in different crystals"], "results": {"r²SCAN+rVV10": {"method": {"name": "r²SCAN+rVV10 supercell at one k-point, searched from several starting structures in PBEsol, corrected for its size, and set against HSE06's band edges, with the energies of the states that are stable or nearly so from a larger supercell of 96 atoms at four k-points", "program": "VASP 6.6.1 for the supercells and the alignment of the band edges, and our DFT code for the host's permittivities, gap in HSE06 and competing phases, with our own scripts for the search, the relaxations and the size correction", "known_error": "As it's run here, against 16 measured levels of s and p elements on a site (12 in Si or Ge), this method was 0.09 eV off on average, or 7% of the gap (34% at worst), where guessing mid-gap is 31% off. That passed our mark. It gave no value for 2 more. The tests of the method as it's run here weren't blind: the calculation, and our rules for which values count, were refined after results on those cases had been seen, though nothing was fitted to them. Formation energies were checked only for 8 interstitial 3d metals in Si, and were 0.43 eV (16%) from measured ones on average, and mostly too low.", "formation_energies": "They are VASP's, all lowered by 0.01 eV, which is our DFT code's difference from it on single points at a charge of +2, each with its own elements. That is because VASP's PAW files here are lighter."}, "values": {"host_band_gap_in_HSE06_eV": 1.15, "stable_charges": [2, 1, 0], "transition_levels": [{"charges": "+2/+1", "rests_on": "a hydrogen-like model with r²SCAN's band mass", "above_valence_band_eV": 1.12, "below_conduction_band_eV": 0.03, "kind": "shallow donor"}, {"charges": "+1/0", "rests_on": "a hydrogen-like model with r²SCAN's band mass", "above_valence_band_eV": 1.14, "below_conduction_band_eV": 0.01, "kind": "shallow donor"}], "formation_energy_with_fermi_level_at_valence_band_top_eV": {"+2": -0.41, "+1": 0.71, "0": 1.85}, "formation_energy_with_fermi_level_in_mid_gap_eV": 0.73, "growth_for_these_energies": {"favours_the_defect": "most", "chemical_potentials_from_elements_at_0_K_eV": {"Br": -1.27, "P": -0.5}, "in_equilibrium_with": ["solid InP from the Materials Project", "solid InBr from the Materials Project"]}}, "bader_charges": {"method": "Bader's partition of r²SCAN+rVV10's density in our DFT code, on VASP's structures and spins, in units of e. They are usually much smaller than formal charges.", "by_the_cell's_charge": {"+2": {"guest": -0.6, "atom_that_it_replaces": -0.96, "nearest_neighbours": [{"element": "In", "count": 4, "mean_charge": 0.97, "in_the_perfect_crystal": 0.93}]}}}, "second_code": {"method": "Our DFT code repeated the stable states in r²SCAN+rVV10 as single points on VASP's structures and spins, with its own PAW files and its own energies of the elements. It then searched each for a lower electronic state, with the spin free and the atoms held. The structures, the band edges, any change in a larger supercell and any hydrogen-like estimate are taken from the first calculation, so those aren't checked.", "formation_energy_from_the_elements_in_mid_gap": {"VASP_eV": -0.03, "dft_eV": -0.04}, "search_by_charge": {"+2": "It found no state more than 0.05 eV lower."}}}, "HSE06": {"method": {"name": "HSE06 supercell at one k-point, with the atoms relaxed from where r²SCAN+rVV10 left them after a search in PBEsol, and corrected for its size, with r²SCAN+rVV10's changes of energy in a larger supercell of 96 atoms at four k-points", "program": "Our DFT code, after the semilocal runs in VASP 6.6.1, with our own scripts for the search, the relaxations and the size correction", "known_error": "As it's run here, against 18 measured levels of s and p elements on a site (13 in Si or Ge), this method was 0.08 eV off on average, or 9% of the gap (36% at worst), and mostly too high, where guessing mid-gap is 32% off. That passed our mark. The tests of the method as it's run here weren't blind: the calculation, and our rules for which values count, were refined after results on those cases had been seen, though nothing was fitted to them."}, "values": {"host_band_gap_eV": 1.15, "stable_charges": [2, 1, 0], "transition_levels": [{"charges": "+2/+1", "rests_on": "a hydrogen-like model with r²SCAN's band mass", "above_valence_band_eV": 1.12, "below_conduction_band_eV": 0.03, "kind": "shallow donor"}, {"charges": "+1/0", "rests_on": "a hydrogen-like model with r²SCAN's band mass", "above_valence_band_eV": 1.15, "below_conduction_band_eV": 0.0, "kind": "shallow donor"}]}}, "DD-RSH-CAM": {"method": {"name": "DD-RSH-CAM supercell at one k-point, with the atoms relaxed from where r²SCAN+rVV10 left them after a search in PBEsol, and corrected for its size, with r²SCAN+rVV10's changes of energy in a larger supercell of 96 atoms at four k-points", "program": "Our DFT code, after the semilocal runs in VASP 6.6.1, with our own scripts for the search, the relaxations and the size correction", "known_error": "As it's run here, against 16 measured levels of s and p elements on a site (13 in Si or Ge), this method was 0.10 eV off on average, or 10% of the gap (42% at worst), and mostly too high, where guessing mid-gap is 31% off. That passed our mark. It gave no value for 2 more. The tests of the method as it's run here weren't blind: the calculation, and our rules for which values count, were refined after results on those cases had been seen, though nothing was fitted to them."}, "values": {"host_band_gap_eV": 1.18, "stable_charges": [2, 1, 0], "transition_levels": [{"charges": "+2/+1", "rests_on": "a hydrogen-like model with r²SCAN's band mass", "above_valence_band_eV": 1.15, "below_conduction_band_eV": 0.03, "kind": "shallow donor"}, {"charges": "+1/0", "rests_on": "a hydrogen-like model with r²SCAN's band mass", "above_valence_band_eV": 1.18, "below_conduction_band_eV": 0.0, "kind": "shallow donor"}]}}}, "agreement": "The functionals r²SCAN+rVV10, HSE06 and DD-RSH-CAM agree that this defect can turn positive (a donor level), and that it is stable at a charge of +2, +1 and 0. A level counts here however deep it is, and needn't dope the crystal. Of the levels that can be compared, (+1/0) differs most: r²SCAN+rVV10, HSE06 and DD-RSH-CAM make it shallow by the same hydrogen-like model, and differ by 1% of the gap. These results aren't independent: the hybrids start from r²SCAN+rVV10's structures and spins, or from each other's, and try no other charge, and r²SCAN+rVV10 takes HSE06's band edges.", "formation_energy_from_the_elements_in_mid_gap": {"about": "The guest comes from its element at 0 K, and any atom that it replaces returns to its own, so no compound limits their chemical potentials. The Fermi level is in the middle of HSE06's gap, and each method has its own lowest charge there. The elements have r²SCAN's structures and magnetic orders in each method, but for weak moments and moves worth under 0.05 eV, and any change that r²SCAN found in a larger supercell is added in each. Unless it's noted otherwise, the r²SCAN and rev-vdW-DF2 values are VASP's, shifted by our DFT code's difference from it on single points in r²SCAN. The HSE06 value comes from the same code and supercells as its levels, with no dispersion forces. The rev-vdW-DF2 value comes from single points in VASP on r²SCAN's structures and spins, at each charge within 0.5 eV of the lowest in r²SCAN. HSE06's and rev-vdW-DF2's formation energies haven't been checked against measurements.", "r²SCAN+rVV10": {"program": "VASP, shifted towards our DFT code", "charge": 2, "energy_eV": -0.04}, "HSE06": {"program": "our DFT code", "charge": 2, "energy_eV": -0.05, "by_charge_with_fermi_level_at_valence_band_top_eV": {"+2": -1.2}}, "rev-vdW-DF2": {"program": "VASP, shifted towards our DFT code", "charge": 2, "energy_eV": 0.06}, "agreement": {"on_the_sign": "too near zero to tell", "spread_eV": 0.11}}, "explaining_quantities": {"about": "These are for the first supercell, and the charges that came out stable, except those whose energy is only an estimate. Each functional relaxes from the last one's structure, and stops once it's predicted to gain under 8 meV more (16 in r²SCAN, after its first step), so distances may be a few hundredths of an Å off its own minimum, or still the last one's. One k-point can split bonds that should be equal, by as much as 6% for a soft centre in a narrow gap, and so a splitting of that size doesn't show a real distortion. A guest's move off its site may be false too. Orbitals are Kohn–Sham ones at the supercell's one k-point, which misses the band edges, and count from that functional's own valence-band top with no correction for the cell's charge, so they aren't transition levels. The nearest atoms needn't all be bonded.", "host_band_edges_on_r²SCAN+rVV10's_structure_with_the_mean_potentials_aligned": {"r²SCAN+rVV10": {"valence_band_top_eV": 0.0, "conduction_band_bottom_eV": 0.81}, "HSE06": {"valence_band_top_eV": -0.21, "conduction_band_bottom_eV": 0.93}}, "host_static_permittivity_in_r²SCAN_principal_values": [13.2, 13.2, 13.2], "r²SCAN+rVV10": {"moments_and_shares": "within VASP's atomic spheres", "nearest_atoms_of_the_replaced_atom_Å": {"In": [2.56, 2.56, 2.56, 2.56]}, "by_charge": {"+2": {"nearest_atoms_Å": {"In": [2.93, 2.93, 2.94, 2.94]}, "guest_off_its_site_Å": 0.01, "largest_move_of_a_host_atom_Å": 0.38, "the_cell's_moment_μB": 0, "highest_filled_orbital": {"eV": -0.7, "percent_on_the_guest": 0}, "lowest_empty_orbital": {"eV": 1.76, "percent_on_the_guest": 6}}}}, "HSE06": {"moments_and_shares": "Hirshfeld's and Voronoi's, in our DFT code", "nearest_atoms_of_the_replaced_atom_Å": {"In": [2.56, 2.56, 2.56, 2.56]}, "by_charge": {"+2": {"no_atom_moved_in_this_functional": true, "nearest_atoms_Å": {"In": [2.93, 2.93, 2.94, 2.94]}, "guest_off_its_site_Å": 0.01, "largest_move_of_a_host_atom_Å": 0.38, "the_cell's_moment_μB": 0, "highest_filled_orbital": {"eV": -0.74, "percent_on_the_guest": 0}, "lowest_empty_orbital": {"eV": 2.16, "percent_on_the_guest": 8}}}}, "DD-RSH-CAM": {"moments_and_shares": "Hirshfeld's and Voronoi's, in our DFT code", "nearest_atoms_of_the_replaced_atom_Å": {"In": [2.56, 2.56, 2.56, 2.56]}, "by_charge": {"+2": {"no_atom_moved_in_this_functional": true, "nearest_atoms_Å": {"In": [2.93, 2.93, 2.94, 2.94]}, "guest_off_its_site_Å": 0.01, "largest_move_of_a_host_atom_Å": 0.38, "the_cell's_moment_μB": 0, "highest_filled_orbital": {"eV": -0.74, "percent_on_the_guest": 0}, "lowest_empty_orbital": {"eV": 2.22, "percent_on_the_guest": 7}}}}}, "structure": {"host": {"relaxed_in": "r²SCAN+rVV10", "relaxed_by": "our DFT code", "cell": {"a": 5.934}, "sites": [["In", "4e", 0.2539, 0.2539, 0.2539], ["As", "1a", 0, 0, 0], ["P", "3c", 0, 0.5, 0.5]], "starting_structure": "an ordered model of a disordered alloy, made by putting other elements into a structure from the Materials Project or the Crystallography Open Database and relaxing it with the learned potential PET-OMat"}, "defect_in_r²SCAN+rVV10": {"supercell_vectors_Å": [[-5.934, -5.934, 5.934], [-5.934, 5.934, 5.934], [-5.934, 0.0, -11.868]], "the_16_nearest_atoms_from_the_guest_by_charge_Å": {"+2": [["In", 1.73, -1.66, -1.67], ["In", 1.73, 1.68, 1.66], ["In", -1.74, 1.68, -1.67], ["In", -1.75, -1.67, 1.68], ["As", 0.05, -2.96, 2.98], ["As", -0.05, -2.96, -2.98], ["As", 0.03, 2.99, -2.99], ["As", -0.04, 2.99, 2.99], ["P", 3.01, -2.98, 0.03], ["P", 3.0, -0.02, 2.99], ["P", -3.02, -2.98, -0.03], ["P", 3.01, 0.05, -2.99], ["P", -3.01, -0.02, -2.99], ["P", 3.0, 3.0, -0.04], ["P", -3.01, 0.05, 2.99], ["P", -3.02, 3.0, 0.04]]}}}, "notes": {"on all the methods": ["Charges from +4 to −4 were calculated, in a supercell of 48 atoms whose images lie 10.3 Å apart. There, at one mean-value k-point, away from Γ, VASP relaxed 52 defect structures with PBEsol, and then, with r²SCAN+rVV10, the best at each charge that the defect held. A relaxation stops, often at its first step in the second functional, once it is predicted to gain under 4 meV more in the first or 8 meV in the second (16 after its first step), and that gain is counted. One that runs out of steps may have up to 50 meV left. The size correction (after Kumagai and Oba) uses a static permittivity of 13.2. Of the structures in PBEsol, 16 began from random distortions, at charges of +2 and 0. Where PBEsol left other forms near the best there, the lowest few were relaxed in r²SCAN+rVV10 too. Last, five in PBEsol began from the best structure of a nearby charge. That stage found no clearly lower state that is counted.", "At a charge of +2, it has 4 In at 2.93 Å, where P had 4 In at 2.56 Å.", "Only the nearest neighbours are listed, so longer bonds may be left out.", "Every value leaves out spin–orbit coupling, which in r²SCAN+rVV10 narrows the host's gap by 0.05 eV (6%).", "The host was relaxed with its symmetry kept. On a coarser k-mesh that both codes took, VASP's gap with the supercell's PAW files differs from our DFT code's in HSE06 by −0.004 eV (−0.3%), and in DD-RSH-CAM by −0.033 eV (−2.8%).", "DD-RSH-CAM's share of exact exchange comes from the electronic permittivity in r²SCAN, and wasn't made self-consistent. Fitted to the screening in the random-phase approximation on r²SCAN's bands, its inverse range is 1.20 Å⁻¹.", "The search can still miss a lower structure. In 91 settled defects of a random sample, twelve further random starting structures at each charge that they held lowered the least energy at some Fermi level by over 0.1 eV in 11, in r²SCAN's first supercell. The median of those falls was 0.4 eV (17% of the gap), and the largest 1.9 eV. Counting unstable charges too, 27 of 424 states fell by over 0.1 eV. This record's values include no such further random structures.", "To scale any error here, 0.1 eV is 8.7% of this crystal's gap in HSE06. The tests and other runs of ours that the methods' notes cite mostly used earlier builds of the programs."], "on r²SCAN+rVV10": ["Aligned by the mean electrostatic potential, HSE06's valence-band top lies 0.21 eV below r²SCAN+rVV10's, and its conduction-band bottom 0.12 eV above r²SCAN+rVV10's, whose gap is 0.81 eV with the supercell's settings. Unless it is said below, a deep level stays put while those edges move, so its depth changes by that edge's shift.", "With r²SCAN+rVV10, VASP also relaxed the states that are stable or nearly so in a larger supercell, of 96 atoms whose images lie 14.5 Å apart, and corrected them likewise. That changed their energies by −0.03 eV at +2 and −0.12 eV at 0. In that cell they and the perfect crystal were last relaxed with four k-points in place of one, which by itself changed their energies by up to 0.03 eV. The results include those changes, while the structures are the first cell's. Any other charge takes the change of the nearest one that was repeated. Counting from the valence-band top, the first cell alone gave (+2/+1) shallow, about 0.026 eV from the conduction-band bottom by a hydrogen-like model; (+1/0) shallow, under 0.01 eV from the conduction-band bottom by a hydrogen-like model.", "The level (+2/+1) is shallow: no deeper state of its electron was found by a search that began in PBEsol, and a hydrogen-like model with a calculated band mass of 0.083 free-electron masses binds it by roughly 0.026 eV. The level (+1/0) is shallow: no deeper state of its electron was found by a search that began in PBEsol, and a hydrogen-like model with a calculated band mass of 0.083 free-electron masses binds it by under 0.01 eV.", "At a charge of 0 it or the atoms near it can rearrange, but the best such structure that was found misses being stable by 0.07 eV where it comes nearest: it has 3 In at 2.69 to 3.08 Å, where P had 4 In at 2.56 Å (of which 1 In is now 3.29 Å away), and lies 1.0 Å off the site, and 4 In atoms have moved 0.6 to 0.7 Å off their sites.", "These energies put the crystal 4 meV per atom above its competing phases of other formulas, which is within the functional's error, so it is taken as level with them, which narrows the chemical potentials' range or fixes them.", "With the Fermi level at the valence-band top, the formation energy is 4.15 eV at a charge of −1, 6.16 eV at −2, 8.76 eV at −3 and 11.13 eV at −4. By these runs those charges are never stable, and in a larger cell the defect may not keep them.", "Br₂ is taken as no richer than at 1000 K and 1 bar, and all else is at 0 K. With the Fermi level less than 0.21 eV above the valence-band top its energy is below zero, so it would form until it had pushed the Fermi level back.", "The chemical potentials rest on energies at 0 K in r²SCAN+rVV10, by our DFT code, of the elements, the host and any competing phases, each relaxed within its symmetry and searched for lower magnetic states in small cells. Those phases were picked from lists of known and predicted crystals by earlier calculations and learned potentials' estimates, so one may have been missed. Unmeasured cells that seem to be only the host with a little of the guest weren't counted.", "The formation energy depends only on the difference between the two chemical potentials, and other pairs may give the same."], "on HSE06": ["Our DFT code then relaxed the perfect cell and seven of the defect's structures in HSE06, on the same lattice but without dispersion forces. The perfect cell's atoms hardly moved. The valence-band top and the gap of 1.15 eV are HSE06's by our DFT code for the crystal's own cell, whose atoms were relaxed likewise, but on a k-mesh and with its symmetry kept. That hardly changed the gap.", "At each structure's end our DFT code searched for a lower electronic state, with the net spin free. The atoms were held in that search, so it can miss a state that is lower only once they have moved. For the states that count it found none more than 0.03 eV lower.", "With r²SCAN+rVV10, VASP also relaxed the states that are stable or nearly so in a larger supercell, of 96 atoms whose images lie 14.5 Å apart, and corrected them likewise. That changed their energies by −0.03 eV at +2 and −0.12 eV at 0. In that cell they and the perfect crystal were last relaxed with four k-points in place of one, which by itself changed their energies by up to 0.03 eV. HSE06 wasn't run in that cell, and its energies at those charges are given the same changes. Any other charge takes the change of the nearest one that was repeated.", "As the Fermi level rises through the gap, the defect's charge goes from +2 to +1, then 0. (+2/+1) is shallow: no deeper state of its electron was found, and a hydrogen-like model with a calculated band mass of 0.083 free-electron masses binds it by roughly 0.026 eV. (+1/0) is shallow: no deeper state of its electron was found, and a hydrogen-like model with a calculated band mass of 0.083 free-electron masses binds it by under 0.01 eV. No negative state was found to be stable in the gap (though the crossing (+2/−1) lies only 0.42 eV inside the conduction band).", "Counting from the valence-band top, the study from r²SCAN+rVV10's energies, in the same gap, has (+2/+1) shallow, about 0.026 eV from the conduction-band bottom by a hydrogen-like model; (+1/0) shallow, under 0.01 eV from the conduction-band bottom by a hydrogen-like model.", "At a charge of 0 it can rearrange, but the best such structure that was found misses being stable by 0.24 eV where it comes nearest: it has 3 In at 2.67 to 3.11 Å, where P had 4 In at 2.56 Å (of which 1 In is now 3.28 Å away), and lies 1.0 Å off the site, and 4 In atoms have moved 0.6 to 0.7 Å off their sites.", "The defect's own relaxation in HSE06 gained 0.00 eV at +2, 0.00 eV at +1, 0.02 eV at 0, 0.02 eV at −1, 0.02 eV at −2, 0.02 eV at −3 and 0.01 eV at −4.", "A shallow level's depth isn't the hybrid's own, since the model takes the mass and permittivity that the study in r²SCAN used."], "on DD-RSH-CAM": ["Our DFT code then relaxed the perfect cell and seven of the defect's structures in DD-RSH-CAM, on the same lattice but without dispersion forces. The perfect cell's atoms hardly moved. The valence-band top and the gap of 1.18 eV are DD-RSH-CAM's by our DFT code for the crystal's own cell, whose atoms were relaxed likewise, but on a k-mesh and with its symmetry kept. That hardly changed the gap. DD-RSH-CAM's share of exact exchange falls from 100% at short range to 10% at long range, which is the inverse of the crystal's electronic permittivity, and is half way between at 0.4 Å.", "At each structure's end our DFT code searched for a lower electronic state, with the net spin free. The atoms were held in that search, so it can miss a state that is lower only once they have moved. For the states that count it found none more than 0.03 eV lower.", "With r²SCAN+rVV10, VASP also relaxed the states that are stable or nearly so in a larger supercell, of 96 atoms whose images lie 14.5 Å apart, and corrected them likewise. That changed their energies by −0.03 eV at +2 and −0.12 eV at 0. In that cell they and the perfect crystal were last relaxed with four k-points in place of one, which by itself changed their energies by up to 0.03 eV. DD-RSH-CAM wasn't run in that cell, and its energies at those charges are given the same changes. Any other charge takes the change of the nearest one that was repeated.", "As the Fermi level rises through the gap, the defect's charge goes from +2 to +1, then 0. (+2/+1) is shallow: no deeper state of its electron was found, and a hydrogen-like model with a calculated band mass of 0.083 free-electron masses binds it by roughly 0.026 eV. (+1/0) is shallow: no deeper state of its electron was found, and a hydrogen-like model with a calculated band mass of 0.083 free-electron masses binds it by under 0.01 eV. No negative state was found to be stable in the gap (though the crossing (+2/−1) lies only 0.40 eV inside the conduction band).", "Counting from the valence-band top, the study from r²SCAN+rVV10's energies, in HSE06's gap of 1.1 eV, has (+2/+1) shallow, about 0.026 eV from the conduction-band bottom by a hydrogen-like model; (+1/0) shallow, under 0.01 eV from the conduction-band bottom by a hydrogen-like model.", "At a charge of 0 it can rearrange, but the best such structure that was found misses being stable by 0.17 eV where it comes nearest: it has 3 In at 2.67 to 3.10 Å, where P had 4 In at 2.56 Å (of which 1 In is now 3.27 Å away), and lies 1.0 Å off the site, and 4 In atoms have moved 0.6 to 0.7 Å off their sites.", "The defect's own relaxation in DD-RSH-CAM gained 0.00 eV at +2, 0.00 eV at +1, 0.01 eV at 0, 0.01 eV at −1, 0.01 eV at −2, 0.01 eV at −3 and 0.01 eV at −4.", "A shallow level's depth isn't the hybrid's own, since the model takes the mass and permittivity that the study in r²SCAN used."]}, "run_times": ["HSE06 single point, with a search for lower states, in our DFT code (48 atoms): 139 s on 8 vCPUs (AMD EPYC).", "HSE06 relaxation, with a search for lower states, in our DFT code, 8 runs (48 atoms): 65 to 829 s each on 8 vCPUs (AMD EPYC, Intel Xeon).", "HSE06 band edges of the host in our DFT code (8 atoms): 8 s on 16 vCPUs (AMD EPYC).", "HSE06 relaxation of the host's own cell in our DFT code (8 atoms): 31 s on 8 vCPUs (Intel Xeon).", "HSE06 band edges of the host in our DFT code (8 atoms): 15 s on 8 vCPUs (AMD EPYC).", "DD-RSH-CAM single point, with a search for lower states, in our DFT code (48 atoms): 132 s on 8 vCPUs (AMD EPYC).", "DD-RSH-CAM relaxation, with a search for lower states, in our DFT code, 8 runs (48 atoms): 64 to 806 s each on 8 vCPUs (AMD EPYC, Intel Xeon).", "DD-RSH-CAM band edges of the host in our DFT code (8 atoms): 11 s on 16 vCPUs (AMD EPYC).", "DD-RSH-CAM relaxation of the host's own cell in our DFT code (8 atoms): 18 s on 8 vCPUs (AMD EPYC).", "DD-RSH-CAM band edges of the host in our DFT code (8 atoms): 14 s on 8 vCPUs (AMD EPYC).", "HSE06 single point of a reference in our DFT code, 2 runs (4 atoms): 9 s each on 8 vCPUs (AMD EPYC).", "r²SCAN+rVV10 single point, with a search for lower states, in our DFT code, 2 runs (48 atoms): 34 to 96 s each on 8 vCPUs (AMD EPYC, Intel Xeon).", "r²SCAN+rVV10 single point of a reference in our DFT code, 2 runs (4 atoms): 3 to 6 s each on 8 vCPUs (AMD EPYC, Intel Xeon)."]}